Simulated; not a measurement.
{"formula": "BaMnSbF", "space_group": "P4/nmm", "property": "magnetic ground state among collinear orders", "method": {"name": "r²SCAN+rVV10", "program": "dft", "known_error": "On insulators without a U in our tests, it told rightly whether a magnet has a net moment or is an antiferromagnet in 124 of 135, missed measured ordered moments by 0.4 μB on average, and gave an order to 9 of 22 that really have none."}, "notes": ["The moments are spins alone, and a site's is that within a sphere whose radius is about 0.4 of its atom's shortest bond.", "The values with spin–orbit coupling rest on a further run, with no atom moved and the spins started along c. All the others leave it out.", "Without a U, the gap in r²SCAN+rVV10 of a compound with moments on an open d shell can be several times too narrow.", "With spin–orbit coupling a gap in r²SCAN+rVV10 is usually too narrow, so it needn't be nearer the real one than the gap without."], "caution": "Some of these results are doubtful; see the notes after them.", "structure": {"origin_choice": 2, "cell": {"a": 4.46, "c": 9.724}, "sites": [["Ba", "2c", 0.25, 0.25, 0.3535], ["Mn", "2a", 0.75, 0.25, 0], ["Sb", "2c", 0.25, 0.25, 0.8338], ["F", "2b", 0.75, 0.25, 0.5]], "relaxed_in": "r²SCAN+rVV10", "starting_structure": "a calculated one from the Materials Project"}, "values": {"magnetic_order": "antiferromagnetic", "kind_of_order_is_decided_in_this_method": true, "net_moment_μB_per_formula_unit": 0.0, "site_moments_μB": {"Mn": [4.17, -4.17]}, "with_spin_orbit": {"sizes_of_spin_moments_μB": {"Mn": 4.17}}, "without_it_on_the_same_k_points": {"sizes_of_spin_moments_μB": {"Mn": 4.17}}, "list_of_orders": [{"order": "spins opposed in all of the Mn–Mn pairs at 3.19 Å, none at 4.51 Å and all at 9.70 Å", "energy_meV_per_magnetic_atom": -309}, {"order": "the ground state's order (spins opposed in all of the Mn–Mn pairs at 3.19 Å, none at 4.51 Å and none at 9.70 Å)", "energy_meV_per_magnetic_atom": -309}, {"order": "spins opposed in half of the Mn–Mn pairs at 3.19 Å, all at 4.51 Å and all at 9.70 Å", "energy_meV_per_magnetic_atom": -242}, {"order": "spins opposed in half of the Mn–Mn pairs at 3.19 Å, all at 4.51 Å and none at 9.70 Å", "energy_meV_per_magnetic_atom": -242}, {"order": "parallel spins", "energy_meV_per_magnetic_atom": 0}]}, "measured": ["The measured magnetic order is antiferromagnetic, in a G-type pattern, at 4 K, by neutron diffraction, on a powder (Saparov et al., arXiv:1306.5182, 2013).", "The measured ordered moment of its Mn atoms is 3.66 μB, at 4 K, by neutron diffraction, on a powder (Saparov et al., arXiv:1306.5182, 2013).", "A real order can be non-collinear, or repeat over a longer distance than any of the few arrangements that are calculated.", "An ordered moment that is measured by neutrons includes the orbital part, and in an antiferromagnet is lowered by zero-point fluctuations of the spins, while a calculated one is the spin within a sphere."], "ground_state": {"method": "r²SCAN+rVV10", "program": "dft", "energy_above_hull_meV_per_atom": 0}, "notes_on_the_results": {"notes": ["By their coarse meshes of k-points, the list's energies can be several meV off.", "Spins are opposed in all of the Mn–Mn pairs at 3.15 Å and in none at 4.46 Å. The spins form alternating (100) layers, 2.2 Å apart.", "This is the lowest state found from eight collinear starts. The list's distances and energies, per Mn, are from rougher runs with fewer k-points, on the structure relaxed from parallel spins. With the two compared states relaxed and with the full k-points, this state lies 328 meV per Mn below parallel spins. The order that is lowest in the list has no final run to set against this one, so the pattern of the opposed spins is in doubt. The list leaves out further states, from −202 up. In the list, the state at 0 is a metal."]}}